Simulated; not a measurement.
{"formula": "Nb3WIr4", "space_group": "Pmmm", "property": "plasma frequency and Fermi velocity", "method": {"name": "r²SCAN", "program": "The DFT code and BoltzTraP2 26.3.1", "known_error": "In our tests on 28 metals, its plasma frequencies missed the measured ones by 13% in the median and were mostly too high, most of all in the magnets Fe and FeSn, at 1.7 and 2.6 times the measured."}, "notes": ["BoltzTraP2 interpolated the bands from 1872 irreducible k-points. The sums over the Fermi surface are at 300 K, without spin–orbit coupling. The plasma frequency is Drude's, unscreened. All electrons are taken to have one mean free path λ, which isn't calculated. Correlations that make electrons heavier are left out."], "values": {"plasma_frequency_eV": 6.53, "rms_fermi_velocity_1e5_m_per_s": 6.1, "resistivity_times_mean_free_path_1e-16_ohm_m2": 7.61, "lowest_plasma_frequency_eV": 5.91, "highest_plasma_frequency_eV": 7.04, "resistivity_times_mean_free_path_along_best_axis_1e-16_ohm_m2": 7.03, "resistivity_times_mean_free_path_along_worst_axis_1e-16_ohm_m2": 9.04}, "structure": {"cell": {"a": 3.884, "b": 3.999, "c": 8.042}, "sites": [["Nb", "1a", 0, 0, 0], ["Nb", "2r", 0, 0.5, 0.2605], ["W", "1c", 0, 0, 0.5], ["Ir", "1f", 0.5, 0.5, 0], ["Ir", "1h", 0.5, 0.5, 0.5], ["Ir", "2s", 0.5, 0, 0.2542]], "relaxed_in": "r²SCAN", "starting_structure": "a calculated one from the Alexandria database"}, "ground_state": {"method": "r²SCAN", "program": "dft", "energy_above_hull_meV_per_atom": 23, "magnetic_order": "none"}, "notes_on_the_results": {"notes": ["The plasma frequency is 7.04 eV along a, 6.60 along b and 5.91 along c, with a root mean square of 6.53. On their own k-mesh, these sums have 0.69 states per eV and atom at the Fermi level.", "The resistivity times λ is 7.03 × 10⁻¹⁶ Ω m² along a, 7.08 along b and 9.04 along c, with a harmonic mean of 7.61."]}, "run_times": {"this_property": ["r²SCAN single point with band energies (8 atoms, 392 k-points, bands at 115 k-points): 19 s on 4 vCPUs (AMD EPYC).", "r²SCAN single point with band energies, 7 runs (8 atoms, 392 k-points): from 11 s (bands at 276 k-points) to 19 s (bands at 320 k-points) on 16 vCPUs (AMD EPYC), summing to 1.8 min.", "BoltzTraP2, band interpolation and Boltzmann transport, 4 runs (8 atoms, 10 bands): from 11 s (276 irreducible k-points) to 41 s (1,872 irreducible k-points) on 4 vCPUs (AMD EPYC), summing to 84 s.", "Together these used 36 vCPU-minutes."]}}